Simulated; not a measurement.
{"formula": "Bi2Mo2O9", "space_group": "P2_1/c", "property": "the electronic and static permittivities, Born charges and optical vibrations at Γ", "method": {"name": "the dielectric response, starting from the crystal as relaxed in RPBE", "program": "our DFT code", "run_in": "RPBE", "as_run": ["Our DFT code calculated the response to a field and the vibrations at Γ by perturbation theory in RPBE, for the relaxed crystal."], "by_quantity": ["birefringence: RPBE, of the electrons alone, at long wavelengths; in size", "refractive index: RPBE, of the electrons alone, at long wavelengths"], "in_general": "Perturbation theory gives the electronic permittivity and, except in most magnets, the Born charges. Where it can't take the ground state's functional, another stands in. Harmonic vibrations give the ions' part. Against measurements, r²SCAN's electronic permittivity was typically 5% off (HSE06's 2%), at worst 31% high or 66% low, and the top frequency 3%. Across 120 crystals, r²SCAN's static permittivity was typically 4% off below 20, and 21% above. Our DFT code gives the electrons' response and force constants. A repeat uses VASP. Our own scripts take slopes where runs give only forces or Berry phases, impose symmetry and sum rules, find the modes, and apply Gonze and Lee's formulas."}, "notes": ["Our DFT code calculated the response to a field and the vibrations at Γ by perturbation theory in RPBE, for the relaxed crystal."], "structure": {"cell": {"a": 12.401, "b": 11.224, "c": 17.639, "beta": 134.7}, "sites": [["Bi", "4e", 0.0033, 0.1334, 0.2401], ["Bi", "4e", 0.3497, 0.5982, 0.2583], ["Bi", "4e", 0.3295, 0.6409, 0.6093], ["Bi", "4e", 0.3771, 0.1202, 0.6028], ["Mo", "4e", 0.0013, 0.6288, 0.9203], ["Mo", "4e", 0.0121, 0.6254, 0.5956], ["Mo", "4e", 0.3238, 0.6201, 0.9208], ["Mo", "4e", 0.3417, 0.1316, 0.9255], ["O", "4e", 0.0717, 0.2484, 0.6725], ["O", "4e", 0.0644, 0.5119, 0.8932], ["O", "4e", 0.0729, 0.0008, 0.8969], ["O", "4e", 0.0908, 0.7381, 0.6943], ["O", "4e", 0.1327, 0.1924, 0.0269], ["O", "4e", 0.1515, 0.0687, 0.6013], ["O", "4e", 0.1642, 0.571, 0.6091], ["O", "4e", 0.1662, 0.6818, 0.0555], ["O", "4e", 0.2107, 0.5089, 0.8224], ["O", "4e", 0.2165, 0.2511, 0.8913], ["O", "4e", 0.2167, 0.7443, 0.9031], ["O", "4e", 0.2396, 0.009, 0.8366], ["O", "4e", 0.4148, 0.5542, 0.0461], ["O", "4e", 0.4432, 0.0832, 0.0614], ["O", "4e", 0.4552, 0.67, 0.914], ["O", "4e", 0.461, 0.1778, 0.9114], ["O", "4e", 0.4529, 0.7418, 0.7569], ["O", "4e", 0.4815, 0.0184, 0.7491]], "relaxed_in": "RPBE", "starting_structure": "a measured one from the Crystallography Open Database"}, "values": {"electronic_permittivity": 4.69, "static_permittivity": 38.8, "refractive_index": 2.167, "birefringence": 0.028, "lowest_optical_vibration_at_Γ_in_cm⁻¹": 21, "highest_vibration_at_Γ_without_the_longitudinal_shift_in_cm⁻¹": 915, "highest_vibration_at_Γ_with_the_longitudinal_shift_in_cm⁻¹": 917}, "notes_on_the_results": {"notes": ["Electronic permittivity ε∞, with the ions held: 4.76 along b, and from 4.64 to 4.68 in the plane of a and c, with a mean of 4.69. Well below the gap and above the vibrations, the mean gives a refractive index of 2.167, and the birefringence is 0.028.", "Born charges in e, as means over directions, with their range over an element's sites: Bi +4.53 to +5.98, Mo +4.37 to +4.77, O −2.56 to −1.40.", "Static permittivity, with the ions free and the cell held: 50.2 along b, and from 31.9 to 34.4 in the plane of a and c, with a mean of 38.8. Of the 34.1 that the ions add to the mean, 3.53 comes from the vibration at 67 cm⁻¹ (kinetic energy 38% Mo, 32% Bi and 30% O). The lowest vibration that adds 0.1 or more is at 23 cm⁻¹ (60% Bi, 22% Mo and 18% O), and adds 1.27. The polar vibrations' mean frequency, weighted by what each adds and taken over inverse squares, is 47 cm⁻¹.", "Optical vibrations at Γ, without the longitudinal shift, run from 21 to 915 cm⁻¹, and number 309. The lowest one's kinetic energy is 59% Bi, 23% Mo and 19% O, and the highest one's 88% O and 12% Mo. With the field that a long polar wave brings, the highest frequency in any direction is 917 cm⁻¹."]}, "run_times": {"this_calculation": ["Our DFT code, RPBE DFPT Γ-point phonons, permittivity and Born charges with their ground state (104 atoms, 8 k-points, further k-points of its own for the field's response): 25 min on 16 vCPUs (AMD EPYC)."]}}